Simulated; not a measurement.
{"formula": "EuSnTeO6", "space_group": "P312", "property": "phonon spectrum", "method": {"name": "harmonic phonons by finite displacements in r²SCAN", "program": "The DFT code for the forces and phonopy 4.13 for the dynamical matrices, with our own scripts for the force constants, their interpolation and the sums", "known_error": "In our tests on crystals that r²SCAN makes magnetic metals, the highest optical frequency at Γ, without any longitudinal shift, was typically 4% from the measured one and at worst 19% (12 crystals), but it gave a stable ferromagnet (hcp Co) a large imaginary mode in two programs. Those tests had phonopy's usual interpolation, and not this one, which hasn't been tested against measurement. It's least sure for the softest sound waves, which it can make too stiff or too soft, and so for the displacements, above all in layers, chains or molecules."}, "notes": ["The force constants are from frozen waves at 6 distinct wavevectors, on a superlattice that is at least 10 Å across.", "Its magnetic state has less symmetry than its space group, as has any distortion that comes with it, which can split modes, and where it makes two kinds of one named point, the softer is listed.", "The electrons are smeared by 0.15 eV, which weakens any anomaly that comes from the Fermi surface.", "The sums over the modes are given whether or not the crystal survives to each temperature, and leave out anharmonicity, thermal expansion, the electrons' part and the spins' part.", "The k-points can move a metal's low modes far: in our tests a denser mesh raised one by half in one metal, and made a large imaginary one real in another.", "An instability that the Fermi surface causes between the calculated wavevectors could be missed, as could a weak one to a uniform strain.", "The Debye temperature is that of a Debye spectrum with the same mean frequency, and can lie far from the usual one, which rests on the sound waves.", "The values leave out spin–orbit coupling.", "The remaining notes are on the crystal's structure and ground state.", "r²SCAN can make the volume of a compound of divalent Eu 5% too small.", "r²SCAN can choose the wrong magnetic order in a metal."], "caution": "Some of these results are doubtful; see the notes after them.", "values": {"has_imaginary_modes": false, "highest_frequency_cm-1": 630, "optical_frequencies_at_gamma_cm-1": [109, 110, 115, 132, 211, 211, 251, 281, 281, 308, 312, 312, 454, 454, 489, 489, 515, 540, 540, 558, 559, 599, 612, 613], "frequencies_at_zone_boundary_cm-1": {"L": [40, 75, 88, 103, 115, 131, 177, 198, 202, 224, 253, 255, 268, 327, 328, 374, 453, 471, 491, 526, 541, 549, 573, 581, 593, 606, 621], "M": [67, 71, 86, 98, 110, 120, 187, 202, 208, 239, 244, 269, 273, 321, 326, 374, 456, 470, 493, 505, 538, 559, 561, 585, 606, 609, 622], "A": [70, 70, 88, 88, 96, 123, 138, 191, 191, 265, 282, 282, 289, 319, 319, 447, 447, 469, 498, 498, 535, 548, 548, 593, 607, 607, 622]}, "dispersion_cm-1": {"(ζ, 0, 0)": {"ζ = 0": [0, 0, 0, 109, 109, 115, 132, 211, 211, 251, 281, 281, 308, 312, 312, 454, 454, 489, 489, 515, 540, 540, 558, 559, 599, 612, 613], "ζ = 1/4*": [43, 60, 90, 94, 112, 113, 132, 206, 213, 246, 272, 279, 288, 317, 329, 424, 457, 463, 488, 512, 540, 546, 560, 577, 603, 611, 616], "ζ = 1/2": [67, 71, 86, 98, 110, 120, 187, 202, 208, 239, 244, 269, 273, 321, 326, 374, 456, 470, 493, 505, 538, 559, 561, 585, 606, 609, 622]}, "(ζ, ζ, 0)": {"ζ = 0": [0, 0, 0, 109, 109, 115, 132, 211, 211, 251, 281, 281, 308, 312, 312, 454, 454, 489, 489, 515, 540, 540, 558, 559, 599, 612, 613], "ζ = 1/3*": [75, 78, 100, 104, 107, 120, 180, 195, 198, 247, 253, 271, 277, 304, 342, 351, 457, 487, 488, 496, 534, 561, 562, 588, 601, 618, 619], "ζ = 1/2": [67, 71, 86, 98, 110, 120, 187, 202, 208, 239, 244, 269, 273, 321, 326, 374, 456, 470, 493, 505, 538, 559, 561, 585, 606, 609, 622]}, "(0, 0, ζ)": {"ζ = 0": [0, 0, 0, 109, 109, 115, 132, 211, 211, 251, 281, 281, 308, 312, 312, 454, 454, 489, 489, 515, 540, 540, 558, 559, 599, 612, 613], "ζ = 1/4*": [42, 43, 64, 101, 104, 122, 135, 197, 205, 256, 277, 285, 301, 314, 317, 449, 451, 491, 497, 502, 528, 540, 547, 584, 610, 610, 611], "ζ = 1/2": [70, 70, 88, 88, 96, 123, 138, 191, 191, 265, 282, 282, 289, 319, 319, 447, 447, 469, 498, 498, 535, 548, 548, 593, 607, 607, 622]}}, "density_of_states": {"bin_width_cm-1": 40, "percent_of_modes": [0, 7, 12, 5, 4, 6, 11, 5, 5, 2, 1, 7, 6, 10, 7, 10]}, "mean_frequency_cm-1": 341, "mean_frequency_by_element_cm-1": {"Eu": 98, "Sn": 205, "Te": 243, "O": 420}, "debye_temperature_of_the_mean_frequency_K": 653, "widest_gap_cm-1": 6, "branch_groups": [{"branches": 9, "range_cm-1": [0, 218], "kinetic_energy_percent": {"Eu": 32, "O": 30, "Sn": 21, "Te": 17}}, {"branches": 6, "range_cm-1": [224, 343], "kinetic_energy_percent": {"O": 69, "Te": 15, "Sn": 15}}, {"branches": 12, "range_cm-1": [349, 630], "kinetic_energy_percent": {"O": 93}}], "zero_point_energy_meV_per_atom": 63.3, "vibrational_free_energy_meV_per_atom": {"50 K": 63, "100 K": 61, "200 K": 50, "298 K": 32, "600 K": -60, "1000 K": -237}, "vibrational_entropy_J_per_K_mol_atoms": {"50 K": 1.9, "100 K": 6.0, "200 K": 14.2, "298 K": 21.2, "600 K": 36.3, "1000 K": 48.5}, "isochoric_heat_capacity_J_per_K_mol_atoms": {"50 K": 3.8, "100 K": 8.4, "200 K": 15.4, "298 K": 19.4, "600 K": 23.3, "1000 K": 24.3}, "isochoric_specific_heat_at_298_K_J_per_g_K": 0.353, "mean_on_site_force_constant_N_per_m": {"Eu": 101, "Sn": 411, "Te": 649, "O": 190}, "rms_displacement_along_one_axis_at_298_K_Å": {"Eu": 0.085, "Sn": 0.07, "Te": 0.065, "O": 0.09}, "rms_displacement_along_one_axis_at_0_K_Å": {"Eu": 0.036, "Sn": 0.032, "Te": 0.03, "O": 0.057}, "rms_displacement_by_axis_at_298_K_Å": {"Eu": {"c": 0.074, "perpendicular to c": 0.09}, "Sn": {"c": 0.084, "perpendicular to c": 0.062}, "Te": {"c": 0.075, "perpendicular to c": 0.059}, "O": {"c": 0.094, "perpendicular to c": 0.088}}}, "structure": {"cell": {"a": 5.349, "c": 5.229}, "sites": [["Eu", "1a", 0, 0, 0], ["Sn", "1d", "1/3", "2/3", 0.5], ["Te", "1f", "2/3", "1/3", 0.5], ["O", "6l", 0.3803, 0.0163, 0.7109]], "relaxed_in": "r²SCAN", "starting_structure": "a calculated one from the Alexandria database"}, "ground_state": {"method": "r²SCAN", "program": "dft", "energy_above_hull_meV_per_atom": 55, "magnetic_order": "antiferromagnetic", "kind_of_order_is_decided_in_this_method": false}, "notes_on_the_results": {"notes": ["For the interpolation, each force constant is shared among its pair's periodic images, with weights that fall as the seventh power of their distance, and the shares are then adjusted to meet Born and Huang's conditions of rotational invariance and zero stress. That leaves the modes at the superlattice's own wavevectors as they were calculated.", "The zone's boundary is listed only where a wave doubles the cell. The softest mode there has 60% of its kinetic energy on Eu, 17% on Sn, 13% on Te and 10% on O, and moves the atoms mostly perpendicular to c. Eu moves furthest.", "It's calculated as a metal, without LO–TO splitting, so if the real crystal has a gap, the top of each band of modes may be too low.", "The forces are those of its calculated antiferromagnetic order at 0 K.", "The dispersion's lines are in the reciprocal axes of the conventional cell, and run from Γ up to the wave that doubles the primitive cell. A point with * is interpolated, which is least sure for the lowest branches, and can make a real mode imaginary, or an imaginary one real. The moments make some equivalent directions unlike. Each line is only one of those, and its indices don't say which.", "The remaining notes are on the crystal's structure and ground state.", "The magnetic order is undecided, since the lowest states are too close to rank with confidence.", "r²SCAN puts europium's filled 4f states too high, which often closes a gap. In that functional the crystal's electrons nearly fill whole bands, so the real one may well be a semiconductor."]}, "run_times": {"this_property": ["r²SCAN single point, 128 runs (spin-polarised): from 27 s (18 atoms, 252 k-points) to 7.7 min (36 atoms, 126 k-points) on 16 vCPUs, summing to 5.1 h.", "phonopy, phonon spectrum and thermal properties from given force constants (9 atoms): 2 s on 4 vCPUs (AMD EPYC).", "phonopy, phonon spectrum and thermal properties from given force constants (9 atoms): 3 s on 1 vCPU (Intel Xeon).", "phonopy, phonon density of states from given force constants (9 atoms): 1 s on 1 vCPU (Intel Xeon).", "phonopy, phonon dispersion from given force constants (9 atoms): 1 s on 1 vCPU (Intel Xeon).", "Together these used 82 vCPU-hours."]}}